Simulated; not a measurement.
{"formula": "HfMnGa5", "space_group": "P4/mmm", "property": "relaxed structure and formation energy", "method": {"name": "r²SCAN", "program": "dft", "known_error": "On magnetic metals in our tests, it missed measured formation enthalpies by 0.08 eV per atom and volumes by 2% on average. Its competing phases and elements may have used any of our builds. Put on one zero, their energies agreed within 0.13 meV per atom in nine of ten, but about one magnetic run in fifty ended in another state."}, "notes": ["A learned potential took the relaxation's first steps, and DFT finished it. No distortion of lower symmetry was looked for, except any that an order of spins or orbitals brings, so the crystal may be unstable against one.", "The values with spin–orbit coupling rest on a further run, with no atom moved and the spins started along c. All the others leave it out.", "The hull is built from a list of measured and predicted phases of these elements, in the same method. Most of those were relaxed by a learned potential and then loosely by DFT, which in a few left the potential's cell as it was.", "In our tests the cohesive energies of 22 transition metals missed by 0.4 eV per atom on average, and a compound carries its elements' errors in proportion.", "The states at the Fermi level are averaged over about 0.1 eV.", "A label such as Ga1 counts that element's sites, in the structure's order.", "The formation energy is relative to hcp Hf, antiferromagnetic δ-Mn (lower in r²SCAN than its usual form) and α-Ga.", "Our list of phases has no other structure of this formula, so none was compared.", "r²SCAN can give a metal moments that are too large, or that the real one lacks, and can choose the wrong order."], "structure": {"cell": {"a": 4.144, "c": 6.706}, "sites": [["Hf", "1a", 0, 0, 0], ["Mn", "1b", 0, 0, 0.5], ["Ga", "1c", 0.5, 0.5, 0], ["Ga", "4i", 0, 0.5, 0.3005]], "relaxed_in": "r²SCAN", "before_relaxation": {"source": "a calculated one from the Alexandria database", "space_group": "P4/mmm", "cell": {"a": 4.163, "c": 6.694}, "sites": [["Hf", "1a", 0, 0, 0], ["Mn", "1b", 0, 0, 0.5], ["Ga", "1c", 0.5, 0.5, 0], ["Ga", "4i", 0, 0.5, 0.3014]]}}, "values": {"formation_energy_eV_per_atom": -0.276, "energy_above_hull_meV_per_atom": 37, "cohesive_energy_eV_per_atom": 3.67, "band_gap_eV": 0.0, "states_at_fermi_level_per_eV_per_atom": 0.27, "unenhanced_sommerfeld_coefficient_mJ_per_K2_per_mol_of_atoms": 0.63, "density_g_per_cm3": 8.39, "volume_Å3_per_atom": 16.45, "magnetic_order": "antiferromagnetic", "kind_of_order_is_decided_in_this_method": true, "net_moment_μB_per_formula_unit": 0.0, "formation_energy_with_spin_orbit_eV_per_atom": -0.275, "band_gap_with_spin_orbit_eV": 0.0, "states_at_fermi_level_with_spin_orbit_per_eV_per_atom": 0.27, "dimensions_of_bonding": 3, "is_polar": false, "nearest_neighbours_Å": {"Mn–Ga": 2.47, "Ga–Ga": 2.68, "Hf–Ga": 2.89}, "neighbours": {"Hf": "12 Ga (8 at 2.89 and 4 at 2.93 Å) and 2 Mn at 3.35 Å", "Mn": "8 Ga at 2.47 Å and 2 Hf at 3.35 Å", "Ga1": "8 Ga at 2.89 Å and 4 Hf at 2.93 Å [cuboctahedron]", "Ga2": "2 Mn at 2.47 Å, 7 Ga (1 at 2.68, 2 at 2.89 and 4 at 2.93 Å) and 2 Hf at 2.89 Å"}, "lowest_mixture_of_other_formulas": [{"formula": "HfGa3", "space_group": "I4/mmm", "share_of_atoms": 0.571, "formation_energy_eV_per_atom": -0.412, "structure_is_from": "the Materials Project"}, {"formula": "MnGa4", "space_group": "Im-3m", "share_of_atoms": 0.238, "formation_energy_eV_per_atom": -0.14, "structure_is_from": "the Materials Project"}, {"formula": "MnGa", "space_group": "P4/mmm", "share_of_atoms": 0.191, "formation_energy_eV_per_atom": -0.236, "structure_is_from": "the Materials Project"}], "energy_above_that_mixture_meV_per_atom": 37}, "notes_on_the_results": {"notes": ["The relaxed crystal is itself among the listed phases, one built by analogy with a form of HfCoGa₅.", "It has no gap, as the valence and conduction bands overlap, by at least 0.49 eV.", "With spin–orbit coupling it has no gap, as the valence and conduction bands overlap by at least 0.48 eV. Without it there is none, as they overlap by at least 0.49 eV. The two overlaps come from different k-points, so a change in them needn't all be the coupling's."]}, "run_times": {"relaxation_and_ground_state": ["The learned potential PET-OMat, first guess at the structure, which DFT may not use (7 atoms): 9 s on 4 vCPUs (AMD EPYC).", "r²SCAN single point, 16 runs: from 8 s (7 atoms, 384 k-points, light settings) to 24 s (14 atoms, 196 k-points, spin-polarised, light settings) on 4 vCPUs (AMD EPYC), summing to 4.3 min.", "r²SCAN single point, 4 runs (14 atoms, spin-polarised): from 10 s (250 k-points, light settings) to 15 s (192 k-points, light settings) on 16 vCPUs (AMD EPYC), summing to 55 s.", "r²SCAN relaxation, 4 runs (spin-polarised): from 14 s (7 atoms, 720 k-points, 5 steps) to 25 s (7 atoms, 384 k-points, 10 steps) on 16 vCPUs (AMD EPYC), summing to 78 s.", "r²SCAN single point with band energies, 4 runs (14 atoms, 392 k-points, spin-polarised): from 23 s (bands at 52 k-points) to 92 s (bands at 338 k-points) on 16 vCPUs (AMD EPYC), summing to 2.9 min.", "r²SCAN single point with density of states (14 atoms, 75 k-points, 600-point k-mesh for the density of states, spin-polarised): 13 s on 16 vCPUs (AMD EPYC).", "r²SCAN+SOC single point with density of states (14 atoms, 75 k-points, 600-point k-mesh for the density of states): 41 s on 16 vCPUs (AMD EPYC).", "r²SCAN+SOC single point with band energies (14 atoms, 75 k-points, bands at 12 k-points): 21 s on 16 vCPUs (AMD EPYC).", "Together these used 2.0 vCPU-hours."]}}